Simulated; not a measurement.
{"formula": "GdCuZn2", "space_group": "Cmcm", "property": "plasma frequency and Fermi velocity", "method": {"name": "r²SCAN", "program": "The DFT code and BoltzTraP2 26.3.1", "known_error": "In our tests on 28 metals, its plasma frequencies missed the measured ones by 13% in the median and were mostly too high, most of all in the magnets Fe and FeSn, at 1.7 and 2.6 times the measured."}, "notes": ["BoltzTraP2 interpolated the bands from 642 irreducible k-points. The sums over the Fermi surface are at 300 K, without spin–orbit coupling. The plasma frequency is Drude's, unscreened. All electrons are taken to have one mean free path λ, which isn't calculated. Correlations that make electrons heavier are left out.", "These are the figures of the magnetic order that is given, and can change much with that order.", "The remaining notes are on the crystal's structure and ground state.", "r²SCAN can choose the wrong magnetic order in a metal."], "structure": {"cell": {"a": 4.235, "b": 9.615, "c": 6.869}, "sites": [["Gd", "4c", 0, 0.0734, 0.25], ["Cu", "4c", 0, 0.7835, 0.25], ["Zn", "8f", 0, 0.3612, 0.0598]], "relaxed_in": "r²SCAN", "starting_structure": "a calculated one from the Alexandria database"}, "values": {"plasma_frequency_eV": 4.22, "rms_fermi_velocity_1e5_m_per_s": 4.87, "resistivity_times_mean_free_path_1e-16_ohm_m2": 14.6, "lowest_plasma_frequency_eV": 3.71, "highest_plasma_frequency_eV": 4.62, "resistivity_times_mean_free_path_along_best_axis_1e-16_ohm_m2": 12.1, "resistivity_times_mean_free_path_along_worst_axis_1e-16_ohm_m2": 17.3, "spin_polarisation_of_current_percent": -2}, "ground_state": {"method": "r²SCAN", "program": "dft", "energy_above_hull_meV_per_atom": 15, "magnetic_order": "ferromagnetic"}, "notes_on_the_results": {"notes": ["The plasma frequency is 4.62 eV along a, 4.27 along c and 3.71 along b, with a root mean square of 4.22.", "The resistivity times λ is 12.1 × 10⁻¹⁶ Ω m² along a, 15.4 along c and 17.3 along b, with a harmonic mean of 14.6.", "The mean plasma frequency is 2.95 eV for the majority spin and 3.01 eV for the minority spin, which add in squares. In these sums the two spins have 0.29 and 0.21 states per eV and atom, with root-mean-square velocities of 4.50 and 5.33 × 10⁵ m/s. With one relaxation time, the current's spin polarisation is 2%, in favour of the minority spin."]}, "run_times": {"this_property": ["r²SCAN single point with band energies, 6 runs (8 atoms, 600 k-points, spin-polarised): from 13 s (bands at 321 k-points) to 46 s (bands at 320 k-points) on 16 vCPUs, summing to 2.8 min.", "BoltzTraP2, band interpolation and Boltzmann transport, 3 runs (8 atoms, 11 bands): from 9 s (642 irreducible k-points) to 11 s (264 irreducible k-points) on 4 vCPUs (AMD EPYC), summing to 30 s.", "Together these used 47 vCPU-minutes."]}}